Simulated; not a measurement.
{"formula": "Cu2ZnSnTe2Se2", "space_group": "Fmm2", "property": "Seebeck coefficient against doping and temperature", "of": {"carriers": "holes"}, "method": {"name": "Boltzmann equation at a constant relaxation time, on HSE06's bands with spin–orbit coupling, as our own script fitted them to its levels and r²SCAN's", "program": "The DFT code and BoltzTraP2 26.3.1", "known_error": "In our tests on five undoped semimetals at 300 K, it had the wrong sign in two, and missed the measured coefficients by 8 to 79 μV/K, while it gave another, Fe₂VAl, a false gap of about 1 eV. In later tests with the DFT code on ScAs and WSi₂, whose bands overlap by over 1 eV, it had the right signs, and missed their small coefficients by up to 7 μV/K. Our only test on a doped crystal whose bands overlap by over 0.1 eV in r²SCAN was Cu₃SbSe₄, which is really a semiconductor, and there it missed measured coefficients by up to 370 μV/K."}, "notes": ["BoltzTraP2 interpolated the bands from 274 k-points that symmetry leaves distinct, and misses further points near the edges by about 2 meV.", "The undoped values hang on the gap, and the coefficient above all on the assumption that electrons and holes have the same relaxation time. At 300 K they hold only for a perfect crystal, since a real one's defects can outnumber so few carriers.", "Each mass is that of one parabolic band with as many holes and the same conductivity or Seebeck coefficient. Those are of the holes alone, and count the undoped crystal's own among them.", "The values without an axis are for grains of all orientations side by side.", "While one sign of carrier conducts, the coefficient depends on how the relaxation time changes with energy, and not on its length. The second set of values has scattering in proportion to the density of states, which in doped crystals missed measurements by more, nearly always falling short, and sometimes had the wrong sign.", "Doping only moves the Fermi level in the static crystal's bands, which is crude at 10²¹ per cm³. Phonon drag and polarons are left out, and whether the crystal can be so doped or so heated isn't calculated.", "The remaining notes are on the crystal's structure and ground state.", "r²SCAN+rVV10 puts Cu's and Ag's filled d levels too high, so such a compound's gap is typically 0.6 to 1.1 eV too narrow, and can close."], "caution": "Some of these results are doubtful; see the notes after them.", "values": {"net_doping_per_cm3": [1e+18, 1e+19, 1e+20, 1e+21], "seebeck_coefficient_microvolt_per_K": {"300 K": [358, 198, 76, 44], "600 K": [20, 264, 155, 82], "900 K": [-37, 103, 217, 112]}, "seebeck_coefficient_with_scattering_by_density_of_states_microvolt_per_K": {"300 K": [217, 93, 21, -1], "600 K": [-124, 106, 61, 16], "900 K": [-138, -88, 79, 32]}, "seebeck_coefficient_by_axis_microvolt_per_K": {"a": {"300 K": [382, 211, 74, 48], "600 K": [115, 282, 149, 88], "900 K": [40, 170, 214, 117]}, "b": {"300 K": [286, 144, 81, 48], "600 K": [-174, 171, 173, 90], "900 K": [-179, -79, 227, 128]}, "c": {"300 K": [355, 197, 81, 32], "600 K": [0, 265, 164, 63], "900 K": [-46, 93, 218, 92]}}, "conductivity_over_relaxation_time_1e18_per_ohm_m_s": {"300 K": [0.089, 0.79, 6.0, 44], "600 K": [0.33, 0.71, 5.5, 43], "900 K": [1.2, 1.3, 5.2, 41]}, "conductivity_over_relaxation_time_by_axis_1e18_per_ohm_m_s": {"a": {"300 K": [0.15, 1.5, 12, 77], "600 K": [0.51, 1.3, 11, 77], "900 K": [1.8, 2.1, 9.8, 76]}, "b": {"300 K": [0.048, 0.33, 1.5, 19], "600 K": [0.23, 0.27, 1.7, 18], "900 K": [0.93, 0.73, 1.8, 18]}, "c": {"300 K": [0.063, 0.56, 4.2, 36], "600 K": [0.25, 0.51, 4.1, 33], "900 K": [0.96, 0.96, 3.9, 30]}}, "undoped_seebeck_coefficient_microvolt_per_K": {"300 K": -55, "600 K": -60, "900 K": -53}, "undoped_seebeck_coefficient_with_scattering_by_density_of_states_microvolt_per_K": {"300 K": -124, "600 K": -159, "900 K": -142}, "undoped_seebeck_coefficient_by_axis_microvolt_per_K": {"a": {"300 K": 64, "600 K": 34, "900 K": 22}, "b": {"300 K": -224, "600 K": -218, "900 K": -187}, "c": {"300 K": -88, "600 K": -78, "900 K": -61}}, "undoped_conductivity_over_relaxation_time_1e18_per_ohm_m_s": {"300 K": 0.017, "600 K": 0.34, "900 K": 1.3}, "undoped_conductivity_over_relaxation_time_by_axis_1e18_per_ohm_m_s": {"a": {"300 K": 0.024, "600 K": 0.5, "900 K": 1.8}, "b": {"300 K": 0.014, "600 K": 0.26, "900 K": 0.97}, "c": {"300 K": 0.013, "600 K": 0.26, "900 K": 0.98}}, "undoped_carriers_of_each_sign_per_cm3": {"300 K": 7.9e+16, "600 K": 1.9e+18, "900 K": 7.8e+18}, "fermi_level_below_the_valence_band_top_eV": {"300 K": [-0.03, 0.04, 0.16, 0.43], "600 K": [-0.1, -0.02, 0.13, 0.41], "900 K": [-0.13, -0.09, 0.08, 0.39]}, "conductivity_mass_in_electron_masses": {"300 K": [0.32, 0.36, 0.47, 0.64], "600 K": [0.42, 0.43, 0.51, 0.66], "900 K": [0.51, 0.51, 0.55, 0.68]}, "seebeck_mass_in_electron_masses": {"300 K": [0.38, 0.44, 0.57, 1.5], "600 K": [0.54, 0.56, 0.69, 1.4], "900 K": [0.73, 0.74, 0.85, 1.4]}, "highest_power_factor_over_relaxation_time_1e10_W_per_m_K2_s": {"300 K": 8.3, "600 K": 29, "900 K": 52}, "doping_at_that_power_factor_per_cm3": {"300 K": 1e+21, "600 K": 1e+21, "900 K": 1e+21}, "seebeck_coefficient_at_that_power_factor_microvolt_per_K": {"300 K": 44, "600 K": 82, "900 K": 112}, "with_a_coefficient_of_at_least_100_microvolt_per_K": {"highest_power_factor_over_relaxation_time_1e10_W_per_m_K2_s": {"300 K": 3.7, "600 K": 23}, "doping_at_that_power_factor_per_cm3": {"300 K": 4e+19, "600 K": 5e+20}, "seebeck_coefficient_at_that_power_factor_microvolt_per_K": {"300 K": 122, "600 K": 100}}, "gap_of_these_bands_eV": 0.19}, "structure": {"cell": {"a": 8.273, "b": 8.376, "c": 11.742}, "sites": [["Cu", "8b", 0.25, 0.25, 0], ["Zn", "4a", 0, 0, 0.2274], ["Sn", "4a", 0, 0, 0.7329], ["Te", "8c", 0, 0.2368, 0.3743], ["Se", "8d", 0.2429, 0, 0.1029]], "relaxed_in": "r²SCAN+rVV10", "starting_structure": "a calculated one from the Open Quantum Materials Database"}, "ground_state": {"method": "r²SCAN+rVV10", "program": "dft", "energy_above_hull_meV_per_atom": 46, "magnetic_order": "none"}, "notes_on_the_results": {"notes": ["The bands are r²SCAN's, corrected by a fit to HSE06's own levels at 64 k-points. Near the edges the fit misses a point that is left out of it by about 24 meV, on average.", "The bands have a gap of 0.19 eV, against an overlap of 0.27 eV in r²SCAN with spin–orbit coupling. HSE06 was made self-consistent on a thin k-mesh, which can widen a narrow gap by about 0.05 eV.", "Within 0.3 eV of their top, the valence bands have maxima at a point near k = (0, 0.03, 0) (2 valleys, in one spin–orbit branch) and at Γ (one valley, 0.19 eV lower). Here k is in the reciprocal axes of the conventional cell. Near the valence band's top the fit misses one of HSE06's own levels by 28 meV, so a valley there may be only the fit's, and the holes' masses and coefficients may be well off. Valleys with a barrier of under 15 meV between them count as one. Where the coupling parts the spins, a valley that is named for a point may lie beside it.", "If the real crystal has a gap, even HSE06 may leave it too narrow or closed, since the structure was relaxed without one, which can move the bonds that set it.", "The undoped crystal's own electrons and holes change the coefficient by 10 μV/K or more up to 10¹⁹ per cm³ at 600 K and up to 10¹⁹ at 900 K, and the second set's often at heavier doping and lower temperature too. Those values, of which some even have their sign reversed, hang on the gap, and on giving electrons and holes the same relaxation time.", "The highest power factor is sought among the dopings of 10¹⁷ to 10²¹ per cm³ that give the coefficient the carriers' own sign, and leave the Fermi level within 0.5 eV of the gap. At 300, 600 and 900 K it is still rising at one of those limits. At 300 and 600 K its coefficient is under 100 μV/K in size, so the carriers' own conduction of heat would leave a poor thermoelectric."]}, "run_times": {"this_property": ["r²SCAN single point, 2 runs (8 atoms): 11 s (4×4×4 k-mesh) and 31 s (432 k-points) on 4 vCPUs (AMD EPYC).", "r²SCAN single point with band energies, 2 runs (8 atoms, 245 k-points): 14 s (bands at 183 k-points) and 39 s (bands at 602 k-points) on 16 vCPUs (AMD EPYC).", "r²SCAN single point with band energies (8 atoms, 245 k-points, bands at 11 k-points): 22 s on 4 vCPUs (AMD EPYC).", "r²SCAN+SOC single point with band energies, 9 runs (8 atoms, 245 k-points): from 25 s (bands at 7 k-points) to 54 s (bands at 87 k-points) on 16 vCPUs (AMD EPYC), summing to 5.9 min.", "Gaussian-process model of a hybrid's correction to the bands, 5 runs: 2 s each on 4 vCPUs (AMD EPYC), summing to 10 s.", "HSE06+SOC single point with band energies, 4 runs (8 atoms, 16 k-points, light settings): from 2.6 min (bands at 13 k-points) to 4.0 min (bands at 18 k-points) on 16 vCPUs, summing to 13 min.", "BoltzTraP2, band interpolation and Boltzmann transport (8 atoms, 8 bands, 274 irreducible k-points): 15 s on 4 vCPUs (AMD EPYC).", "BoltzTraP2, band interpolation and search for valleys (8 atoms, 8 bands, 274 irreducible k-points): 14 s on 4 vCPUs (AMD EPYC).", "Together these used 5.3 vCPU-hours."]}}